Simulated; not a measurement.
{"formula": "CsBe2(BO3)F2", "space_group": "R32", "property": "quasiparticle band gap", "method": {"name": "G₀W₀ from r²SCAN, without phonons or spin–orbit coupling, but for the values that name the coupling", "program": "dft", "known_error": "In our tests on 11 crystals to which it gave over 7 eV, G₀W₀ from r²SCAN missed the measured band gap by 0.45 eV on average and by up to 0.9, and was too wide in all five oxides and too narrow in three of four fluorides."}, "notes": ["For the gap with spin–orbit coupling, each band edge is moved as the coupling moves it in r²SCAN.", "Excitons absorb light below this gap: by some tens of meV in a covalent semiconductor, by up to several tenths of an eV in an oxide, and by 1 to 4 eV where molecular ions or separate groups, such as NO₂⁻ or VO₄³⁻, hold them.", "The DFT code gives the quasiparticle levels, and our own scripts extrapolate them in plane waves and k-points and interpolate them onto a denser mesh of k-points.", "Coordinates of k are in the reciprocal axes of the conventional cell."], "caution": "Some of these results are doubtful; see the notes after them.", "structure": {"cell": {"a": 4.459, "c": 21.36}, "sites": [["Cs", "3a", 0, 0, 0], ["Be", "6c", 0, 0, 0.1925], ["B", "3b", 0, 0, 0.5], ["O", "9e", 0.3079, 0, 0.5], ["F", "6c", 0, 0, 0.2642]], "relaxed_in": "r²SCAN", "starting_structure": "a measured one from the Crystallography Open Database"}, "values": {"band_gap_eV": 9.64, "gap_type": "indirect, but nearly direct", "valence_top_at": "zone-boundary point k = (0, 0, 1.5)", "conduction_bottom_at": "Γ", "least_direct_gap_eV": 9.66, "least_direct_gap_at": "Γ", "numerical_error_eV": 0.08, "quasiparticle_weight_at_valence_top": 0.82, "quasiparticle_weight_at_conduction_bottom": 0.89, "gap_between_the_same_states_in_r²SCAN_eV": 6.68, "gap_between_the_same_states_with_bare_exchange_eV": 15.9, "band_gap_with_spin_orbit_eV": 9.63, "least_direct_gap_with_spin_orbit_eV": 9.66}, "measured": ["Measured: optical gap 8.23 eV (UV absorption edge)."], "ground_state": {"method": "r²SCAN", "program": "dft", "energy_above_hull_meV_per_atom": 0, "band_gap_eV": 6.67, "magnetic_order": "none"}, "notes_on_the_results": {"notes": ["Other k-points, in another valley or along a flat band, lie so near an edge in energy that whether the gap is direct is too close to tell. Taken at face value, the valence band is about as high at a point near k = (0, 0, 0.6) as at the zone-boundary point k = (0, 0, 1.5).", "On 64 k-points, with the screening and the empty bands cut off at 100 eV, G₀W₀'s gap is an unconverged 8.91 eV. Extrapolating the mesh, from 32 and 64 points, changes that by −0.01 eV. Extrapolating the basis, by runs with harder PAW files and cutoffs of up to 400 eV on a coarser mesh, and by a remainder that is fitted to higher cutoffs in small cells, changes it by +0.74 eV. The numerical error is about ±0.08 eV, mostly from the basis.", "Leaving out phonons usually makes so wide a gap wider than the real one, but G₀W₀ itself can fall short here, and the two errors then partly cancel: against measured gaps with the phonons' narrowing removed, G₀W₀ from r²SCAN was 0.3 eV too narrow in MgO and 0.9 in LiF.", "Spin–orbit coupling changes r²SCAN's gap by under 0.02 eV."]}, "run_times": {"this_property": ["G₀W₀@r²SCAN quasiparticle energies with their ground state, 5 runs (9 atoms): from 7 s (4 k-points, 302 bands, 100 eV screening cutoff) to 37 s (4 k-points, 1,193 bands, 260 eV screening cutoff) on 4 vCPUs (Intel Xeon), summing to 1.9 min.", "G₀W₀@r²SCAN quasiparticle energies with their ground state (9 atoms, 4 k-points, 2,253 bands, 400 eV screening cutoff): 29 s on 16 vCPUs (Intel Xeon).", "r²SCAN single point with band energies, 2 runs (9 atoms, 108 k-points): 7 s (bands at 10 k-points) and 7 s (bands at 1 k-point) on 4 vCPUs (Intel Xeon).", "r²SCAN+SOC single point with band energies (9 atoms, 108 k-points, with a search for the band edges over many further k-points): 7 s on 16 vCPUs (AMD EPYC).", "Together these used 18 vCPU-minutes."]}}